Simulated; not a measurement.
{"formula": "AgCd2GaS4", "space_group": "Pmn2_1", "property": "relaxed structure and ground state", "method": {"name": "revPBE", "program": "dft", "in_general": "The crystal is relaxed with density functional theory in a plane-wave PAW code, using revPBE, a GGA functional, with spin. DFT starts from a learned potential's guess (PET-MAD or PET-OMat) where that lies near the starting structure, and from the starting structure too where the guess goes far. A few collinear magnetic orders are tried wherever a moment survives, and the relaxation keeps the starting symmetry unless such an order lowers it. All this is at 0 K, for perfectly ordered crystals, without zero-point energy, spin–orbit coupling, a Hubbard U or long-range dispersion forces."}, "structure": {"cell": {"a": 8.329, "b": 7.069, "c": 6.752}, "sites": [["Ag", "2a", 0, 0.1569, 0], ["Cd", "4b", 0.2473, 0.3251, 0.4975], ["Ga", "2a", 0, 0.8226, 0.5008], ["S", "2a", 0, 0.1341, 0.614], ["S", "2a", 0, 0.8195, 0.156], ["S", "4b", 0.2325, 0.6752, 0.6137]], "relaxed_in": "revPBE", "starting_structure": "a measured one from the Crystallography Open Database", "before_relaxation": {"space_group": "Pmn2_1", "cell": {"a": 8.139, "b": 6.939, "c": 6.601}, "sites": [["Ag", "2a", 0, 0.161, 0], ["Cd", "4b", 0.2477, 0.3264, 0.4972], ["Ga", "2a", 0, 0.8257, 0.5002], ["S", "2a", 0, 0.1394, 0.6132], ["S", "2a", 0, 0.8222, 0.1461], ["S", "4b", 0.2357, 0.6725, 0.6132]]}}, "values": {"volume_Å3_per_atom": 24.85, "density_g_per_cm3": 4.43, "formation_energy_eV_per_atom": -0.563, "band_gap_eV": 1.08, "least_direct_gap_eV": 1.08, "magnetic_order": "none"}, "measured": ["Measured at an unlisted temperature: a = 8.139 Å, b = 6.939 Å and c = 6.601 Å (Pervukhina et al., Acta Crystallographica E, 2005; COD 2205826). The relaxed volume is 6.6% larger. In the measured cell, the relaxed fractional coordinates put every atom within 0.06 Å of its measured place."], "notes_on_the_results": {"notes": ["Relaxed AgCd₂GaS₄: space group Pmn2_1, 16 atoms in the primitive cell, 24.85 Å³ per atom, 4.43 g/cm³", "Neighbours: Ag has 4 S (2 at 2.61 and 2 at 2.64 Å) [AgS₄ tetrahedron, angles 107 to 115°]. Cd has 4 S (1 at 2.57, 1 at 2.59 and 2 at 2.60 Å) [CdS₄ tetrahedron]. Ga has 4 S at 2.33 Å [GaS₄ tetrahedron]. S1 has 1 Ga at 2.33 Å, 2 Cd at 2.59 Å and 1 Ag at 2.61 Å. S2 has 1 Ga at 2.33 Å, 2 Cd at 2.57 Å and 1 Ag at 2.61 Å. S3 has 1 Ga at 2.33 Å, 2 Cd at 2.60 Å and 1 Ag at 2.64 Å.", "Formation energy: −0.563 eV per atom, from fcc Ag (space group Fm-3m), hcp Cd (space group P6_3/mmc), α-Ga (space group Cmce) and orthorhombic S₈ (space group Fddd).", "Magnetism: no moments survive from a start with parallel spins.", "Band gap (revPBE): 1.08 eV, direct, at Γ."]}, "run_times": {"this_calculation": ["revPBE single point, 2 runs (16 atoms): 29 s (36 k-points, spin-polarised) and 37 s (96 k-points) on 4 vCPUs (Intel Xeon).", "revPBE relaxation (16 atoms, 36 k-points, 6 steps): 36 s on 4 vCPUs (Intel Xeon).", "revPBE single point with band energies (16 atoms, 36 k-points, bands at 72 k-points): 15 s on 16 vCPUs (AMD EPYC).", "revPBE single point with band energies, 3 runs (16 atoms, 36 k-points): from 11 s to 19 s (both of those: bands at 6 k-points) on 4 vCPUs (AMD EPYC), summing to 48 s.", "Together these used 14 vCPU-minutes."]}}